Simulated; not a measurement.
{"formula": "La2Ni4InP3", "space_group": "P-4m2", "property": "electric field gradients and quadrupole couplings", "method": {"name": "r²SCAN", "program": "our DFT code", "known_error": "In our tests on 74 crystals, 83 quadrupole couplings of various elements lay typically 10% from the measured ones, and within 25% four times in five, though small ones can be far off."}, "notes": ["The gradients are for atoms at rest. Vzz is the tensor's principal value of largest size. A coupling is the size of eQVzz/h, for the isotope's tabulated quadrupole moment Q (Stone, IAEA, INDC(NDS)-0833, 2021). A site's number counts its element's sites in the structure's order.", "Spin–orbit coupling is left out, which can move the gradients at and beside In. In our tests it moved some heavy elements' by next to nothing, and Bi's in Bi₂Se₃ by over half."], "caution": "Some of these results are doubtful; see the notes after them.", "structure": {"cell": {"a": 4.082, "c": 9.867}, "sites": [["La", "2g", 0, 0.5, 0.232], ["Ni", "1a", 0, 0, 0], ["Ni", "1b", 0.5, 0.5, 0], ["Ni", "2g", 0, 0.5, 0.6473], ["In", "1c", 0.5, 0.5, 0.5], ["P", "1d", 0, 0, 0.5], ["P", "2g", 0, 0.5, 0.8787]], "relaxed_in": "r²SCAN", "starting_structure": "a calculated one from the Alexandria database"}, "values": {"sites": {"La": {"Vzz_1e21_V_per_m2": -7.55, "asymmetry": 0.82, "isotope": "139La", "quadrupole_coupling_size_MHz": 37.6, "highest_NQR_line_MHz": 7.47}, "Ni1": {"Vzz_1e21_V_per_m2": 1.33, "asymmetry": 0.0, "isotope": "61Ni", "quadrupole_coupling_size_MHz": 5.21, "highest_NQR_line_MHz": 2.61}, "Ni2": {"Vzz_1e21_V_per_m2": 0.03}, "Ni3": {"Vzz_1e21_V_per_m2": -3.21, "asymmetry": 0.08, "isotope": "61Ni", "quadrupole_coupling_size_MHz": 12.6, "highest_NQR_line_MHz": 6.29}, "In": {"Vzz_1e21_V_per_m2": -18.7, "asymmetry": 0.0, "Vzz_axis": "along c", "isotope": "115In", "quadrupole_coupling_size_MHz": 350, "highest_NQR_line_MHz": 58.3}, "P1": {"Vzz_1e21_V_per_m2": -4.38, "asymmetry": 0.0}, "P2": {"Vzz_1e21_V_per_m2": -0.89, "asymmetry": 0.98}}}, "ground_state": {"method": "r²SCAN", "program": "our DFT code", "energy_above_hull_meV_per_atom": 116, "magnetic_order": "none"}, "notes_on_the_results": {"notes": ["By Löwdin's projections, In's p orbital along the axis of Vzz holds 0.93 electrons, and the two across it 0.65 each on average. These counts move charge from anions to cations, so they compare only between sites with like neighbours, and to about 0.03 electron. In our tests such counts followed large changes of a gradient, but not always those of about 10%.", "The gradient at Ni1, Ni2 and Ni3 is less sure than the known error says. In our repeats of gradients over 0.3 × 10²¹ V/m² that passed our other checks, our DFT code's and VASP's sizes differed by over a quarter at 17 of 48 sites of Ni and 12 of 44 of Ir, against 4% of all others.", "At La, Ni1, Ni2, Ni3, P1 and P2, a coarser mesh of k-points may change the gradient by up to a quarter, or by 0.04 × 10²¹ V/m² where it is small.", "At Ni2 the asymmetry comes out as 0.00, and 61Ni's coupling and highest NQR line as 0.133 and 0.066 MHz. Only Vzz is given as a value, and it shows only that the gradient is near zero, since in a metal so small a one may be mostly the k-mesh's noise.", "Where the asymmetry is near 1, Vzz's sign and axis say little."]}, "run_times": {"this_property": ["Our DFT code, r²SCAN single point with electric field gradients (10 atoms, 2,352 k-points): 32 s on 16 vCPUs (AMD EPYC).", "Our DFT code, r²SCAN single point with electric field gradients (10 atoms, 1,152 k-points): 1.9 min on 4 vCPUs (Intel Xeon).", "Our DFT code, r²SCAN single point (10 atoms, 576 k-points): 75 s on 4 vCPUs (Intel Xeon).", "Together these used 21 vCPU-minutes."]}}